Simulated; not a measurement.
{"formula": "C4H6CdO2S4", "space_group": "C2/c", "property": "spin–orbit splittings at the band edges", "method": {"name": "r²SCAN with spin–orbit coupling", "program": "dft", "known_error": "In our tests on 11 semiconductors with no atom heavier than tellurium, r²SCAN's split-off energies were typically 5% under the measured ones (in Carrier and Wei, arXiv:cond-mat/0403409), while its gaps are usually too narrow, and its spin splittings have had only one test against measurement (Sakano et al., arXiv:1205.3005)."}, "notes": ["The bands, and so the gap, were made self-consistent with spin–orbit coupling, with no atom moved.", "The crystal has an inversion, which with time reversal keeps every level twofold, so no band's spins are split.", "Coordinates of k are in the reciprocal axes of the conventional cell.", "The remaining notes are on the crystal's structure and ground state.", "The gap in r²SCAN+rVV10 is typically 20 to 30% too narrow, by our tests."], "values": {"r²SCAN_gap_without_the_coupling_eV": 2.58, "r²SCAN_gap_with_the_coupling_eV": 2.58, "valence_top_at": "near k = (1, 0.21, 0)", "conduction_bottom_at": "near k = (1, 0.14, 0)", "valence_spin_splitting_meV": 0, "valence_spin_splitting_coefficient_α_eV_Å": 0, "conduction_spin_splitting_meV": 0, "conduction_spin_splitting_coefficient_α_eV_Å": 0}, "structure": {"cell": {"a": 18.886, "b": 3.946, "c": 12.402, "beta": 108}, "sites": [["Cd", "4c", 0.25, 0.25, 0], ["H", "8f", 0.0115, 0.1466, 0.8697], ["H", "8f", 0.0376, 0.4587, 0.1651], ["H", "8f", 0.0839, 0.1542, 0.72], ["C", "8f", 0.0422, 0.2722, 0.6486], ["C", "8f", 0.1263, 0.3636, 0.543], ["O", "8f", 0.0632, 0.23, 0.5471], ["S", "8f", 0.145, 0.288, 0.4173], ["S", "8f", 0.183, 0.4101, 0.1509]], "relaxed_in": "r²SCAN+rVV10", "starting_structure": "a measured one from the Crystallography Open Database"}, "ground_state": {"method": "r²SCAN+rVV10", "program": "dft", "energy_above_hull_meV_per_atom": 229, "magnetic_order": "none"}, "notes_on_the_results": {"notes": ["Without the coupling, neither edge is a threefold level that lies clear of the other bands, so no split-off energy is given."]}, "run_times": {"this_property": ["r²SCAN single point (34 atoms, 24 k-points): 14 s on 4 vCPUs (AMD EPYC).", "r²SCAN single point (34 atoms, 120 k-points): 10 s on 16 vCPUs (AMD EPYC).", "r²SCAN single point with band energies, 3 runs (34 atoms, 24 k-points): from 8 s (bands at 16 k-points) to 14 s (bands at 64 k-points) on 16 vCPUs (AMD EPYC), summing to 30 s.", "r²SCAN+SOC single point with band energies (34 atoms, 24 k-points, with a search for the band edges over many further k-points): 22 s on 16 vCPUs (AMD EPYC).", "Together these used 17 vCPU-minutes."]}}